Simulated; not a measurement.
{"formula": "Li2SnGeSe4", "space_group": "Cm", "property": "relaxed structure and formation energy", "method": {"name": "r²SCAN+rVV10", "program": "dft"}, "notes": ["A learned potential took the relaxation's first steps, and DFT finished it. No distortion of lower symmetry was looked for, except any that an order of spins or orbitals brings, so the crystal may be unstable against one.", "The values with spin–orbit coupling rest on a further run, with no atom moved. All the others leave it out.", "The hull is built from a list of measured and predicted phases of these elements, in the same method. Most of those were relaxed by a learned potential and then loosely by DFT, which in a few left the potential's cell as it was.", "A label such as Se1 counts that element's sites, in the structure's order.", "Our list of phases has no other structure of this formula, so none was compared.", "The gap in r²SCAN+rVV10 is typically 20 to 30% too narrow, by our tests."], "structure": {"cell": {"a": 8.382, "b": 9.648, "c": 6.224, "beta": 129.66}, "sites": [["Li", "4b", 0, 0.2472, 0], ["Sn", "2a", 0.0498, 0, 0.5441], ["Ge", "2a", 0.4848, 0, 0.4731], ["Se", "2a", 0.1339, 0, 0.0564], ["Se", "2a", 0.4811, 0, 0.8512], ["Se", "4b", 0.154, 0.2975, 0.5051]], "relaxed_in": "r²SCAN+rVV10", "before_relaxation": {"source": "a calculated one from the Open Quantum Materials Database", "space_group": "Cm", "cell": {"a": 8.668, "b": 9.691, "c": 6.32, "beta": 130.07}, "sites": [["Li", "4b", 0, 0.246, 0], ["Sn", "2a", 0.0595, 0, 0.5456], ["Ge", "2a", 0.486, 0, 0.4721], ["Se", "2a", 0.1391, 0, 0.0544], ["Se", "2a", 0.4812, 0, 0.8486], ["Se", "4b", 0.1564, 0.298, 0.5068]]}}, "values": {"formation_energy_eV_per_atom": -0.773, "energy_above_hull_meV_per_atom": 14, "cohesive_energy_eV_per_atom": 3.47, "band_gap_eV": 1.69, "gap_is_direct": false, "least_direct_gap_eV": 1.86, "density_g_per_cm3": 4.47, "volume_Å3_per_atom": 24.22, "magnetic_order": "none", "formation_energy_with_spin_orbit_eV_per_atom": -0.769, "band_gap_with_spin_orbit_eV": 1.64, "least_direct_gap_with_spin_orbit_eV": 1.73, "dimensions_of_bonding": 3, "is_polar": true, "nearest_neighbours_Å": {"Ge–Se": 2.35, "Li–Se": 2.56, "Sn–Se": 2.79}, "neighbours": {"Li": "4 Se at 2.56 to 2.59 Å [LiSe₄, with angles of 88 to 148°]", "Sn": "4 Se (1 at 2.79, 1 at 2.81 and 2 at 3.05 Å) [SnSe₄, all to one side, with angles of 75, 87, 102 and 140°; 1 more Se at 3.53 Å]", "Ge": "4 Se (2 at 2.35, 1 at 2.37 and 1 at 2.38 Å) [GeSe₄ tetrahedron]", "Se1": "1 Ge at 2.38 Å, 2 Li at 2.56 Å and 1 Sn at 2.79 Å", "Se2": "1 Ge at 2.37 Å, 2 Li at 2.58 Å and 1 Sn at 2.81 Å", "Se3": "1 Ge at 2.35 Å, 2 Li at 2.57 and 2.59 Å and 1 Sn at 3.05 Å"}, "shortest_distances_of_other_pairs_Å": {"Li–Sn": 3.82, "Li–Ge": 3.89, "Sn–Ge": 3.94}, "lowest_mixture_of_other_formulas": [{"formula": "Li2GeSe3", "space_group": "Cc", "share_of_atoms": 0.75, "formation_energy_eV_per_atom": -0.889, "structure_is_by_analogy": true}, {"formula": "SnSe", "space_group": "Pnma", "share_of_atoms": 0.25, "formation_energy_eV_per_atom": -0.478, "structure_is_from": "the Materials Project"}], "energy_above_that_mixture_meV_per_atom": 14}, "notes_on_the_results": {"notes": ["Through its 4 Se, Li shares an edge with 1 Sn, and corners with 4 Li (Li–Se–Li 137 to 142°), 2 Sn and 4 Ge. Through its 4 Se, Sn shares edges with 2 Li, and corners with 4 Li and 4 Ge. Through its 4 Se, Ge shares corners with 8 Li and 4 Sn.", "The formation energy is relative to bcc Li, grey Sn, diamond Ge and trigonal Se.", "No moments survive from a start with parallel spins.", "The band gap is indirect, from the zone-boundary point k = (0.5, 0.5, 0) to a point near k = (0.56, 0, −0.6). The least direct gap lies at a point near k = (1, 0.3, −0.5). Here k is in the reciprocal axes of the conventional cell."], "on_the_method": {"known_error": "On compounds with a large volume per atom in our tests, it missed measured formation enthalpies by 0.06 eV per atom and volumes by 1.7% on average. Its competing phases and elements may have used any of our builds. Put on one zero, their energies agreed within 0.13 meV per atom in nine of ten, but about one magnetic run in fifty ended in another state."}}, "run_times": {"relaxation_and_ground_state": ["The learned potential PET-MAD, first guess at the structure, which DFT may not use (8 atoms): 14 s on 4 vCPUs (AMD EPYC).", "r²SCAN+rVV10 single point, 3 runs (8 atoms): from 11 s (36 k-points) to 42 s (192 k-points) on 4 vCPUs (Intel Xeon), summing to 81 s.", "r²SCAN+rVV10 relaxation (8 atoms, 48 k-points, 8 steps): 44 s on 4 vCPUs (Intel Xeon).", "r²SCAN+rVV10 single point with band energies (8 atoms, 60 k-points, bands at 106 k-points): 11 s on 16 vCPUs (Intel Xeon).", "r²SCAN+rVV10 single point with band energies, 3 runs (8 atoms, 60 k-points): from 13 s (bands at 10 k-points) to 36 s (bands at 79 k-points) on 4 vCPUs (Intel Xeon), summing to 68 s.", "r²SCAN+rVV10+SOC single point with band energies (8 atoms, 36 k-points, bands at 13 k-points): 21 s on 16 vCPUs (Intel Xeon).", "Together these used 22 vCPU-minutes."]}}